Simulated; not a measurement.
{"formula": "Na2NpBr6", "space_group": "P4_2/mnm", "property": "electric field gradients and quadrupole couplings", "method": {"name": "r²SCAN+U (U = 1 eV on Np)", "program": "dft", "known_error": "In our tests on 74 crystals, none a known magnet or with a U, 83 quadrupole couplings lay typically 10% from the measured ones, but small ones can be far off, and in four salts with nearly degenerate d orbitals Fe's Mössbauer splittings were mostly 1.6 to 3 times too large."}, "notes": ["The gradients are for atoms at rest. Vzz is the tensor's principal value of largest size. A coupling is the size of eQVzz/h, for the isotope's tabulated quadrupole moment Q (Stone, IAEA, INDC(NDS)-0833, 2021). A site's number counts its element's sites in the structure's order.", "Spin–orbit coupling is left out, which can move the gradients at and beside Np. In our tests it moved some heavy elements' by next to nothing, and Bi's in Bi₂Se₃ by over half.", "The gradients are those of the magnetic state, whose order, uneven filling of the orbitals or slight distortion can give a site a gradient or an asymmetry that the structure's symmetry forbids. Where it makes a site's atoms differ, the largest is given. An NQR line leaves out the hyperfine field of that order, which would split it.", "The remaining notes are on the crystal's structure and ground state.", "The ground state's moments on neptunium are the spins alone, without the orbital moments that spin–orbit coupling brings. The real moments on neptunium, and their order, may be quite different, or they may vanish.", "r²SCAN+U can choose the wrong magnetic order, or give one to a crystal that really has none."], "caution": "The crystal's structure or ground state is in some doubt; see the notes after the results.", "values": {"sites": {"Na": {"Vzz_1e21_V_per_m2": 0.053, "asymmetry": 0.36, "isotope": "23Na", "quadrupole_coupling_size_MHz": 0.134, "highest_NQR_line_MHz": 0.068}, "Np": {"Vzz_1e21_V_per_m2": null}, "Br1": {"Vzz_1e21_V_per_m2": 14.9, "asymmetry": 0.41, "Vzz_axis": "at right angles to c (towards a neighbouring Np)", "isotope": "79Br", "quadrupole_coupling_size_MHz": 111, "highest_NQR_line_MHz": 57.2}, "Br2": {"Vzz_1e21_V_per_m2": 12.4, "asymmetry": 0.66, "Vzz_axis": "towards a neighbouring Np", "isotope": "79Br", "quadrupole_coupling_size_MHz": 92.8, "highest_NQR_line_MHz": 49.7}}}, "structure": {"cell": {"a": 6.86, "c": 12.879}, "sites": [["Na", "4e", 0, 0, 0.3341], ["Np", "2a", 0, 0, 0], ["Br", "4f", 0.2866, 0.2866, 0], ["Br", "8j", 0.3047, 0.3047, 0.3425]], "relaxed_in": "r²SCAN+U (U = 1 eV on Np)", "starting_structure": "a calculated one from the Open Quantum Materials Database"}, "ground_state": {"method": "r²SCAN+U", "program": "dft", "energy_above_hull_meV_per_atom": 0, "magnetic_order": "antiferromagnetic", "kind_of_order_is_decided_in_this_method": false}, "notes_on_the_results": {"notes": ["In 10²¹ V/m², Vzz comes out as −5.38 (asymmetry 0.62) at Np. That isn't given as a value, since the f shell may be partly filled, and this calculation can't be relied on for which of its orbitals are filled.", "By Löwdin's projections, Br1's p orbital along the axis of Vzz holds 1.71 electrons, and the two across it 1.87 each on average; Br2's p orbital along the axis of Vzz holds 1.71 electrons, and the two across it 1.86 each on average. These counts move charge from anions to cations, so they compare only between sites with like neighbours, and to about 0.03 electron. In our tests an imbalance of under 0.2 electron followed the gradient poorly.", "The remaining notes are on the crystal's structure and ground state.", "The magnetic order is undecided, since the lowest states are too close to rank with confidence.", "The electrons with a U may settle in several states, and this is the lowest that a search found in this cell."]}, "run_times": {"this_property": ["r²SCAN+U single point with electric field gradients (18 atoms, 64 k-points, spin-polarised): 21 s on 16 vCPUs (AMD EPYC).", "r²SCAN+U single point (18 atoms, 64 k-points, spin-polarised): 46 s on 16 vCPUs (Intel Xeon).", "Together these used 18 vCPU-minutes."]}}